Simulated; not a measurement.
{"formula": "KZn(CO3)F", "space_group": "P-6c2", "property": "relaxed structure and formation energy", "method": {"name": "r²SCAN", "program": "dft", "known_error": "On oxides and halides in our tests, it missed measured formation enthalpies by 0.07 eV per atom and volumes by 1% on average. Its competing phases and elements may have used any of our builds. Put on one zero, their energies agreed within 0.13 meV per atom in nine of ten, but about one magnetic run in fifty ended in another state."}, "notes": ["A learned potential took the relaxation's first steps, and DFT finished it. No distortion of lower symmetry was looked for, except any that an order of spins or orbitals brings, so the crystal may be unstable against one.", "The hull is built from a list of measured and predicted phases of these elements, in the same method. Most of those were relaxed by a learned potential and then loosely by DFT, which in a few left the potential's cell as it was.", "Our list of phases has no other structure of this formula, so none was compared.", "The gap in r²SCAN is typically 20 to 30% too narrow, by our tests."], "structure": {"cell": {"a": 5.003, "c": 8.368}, "sites": [["K", "2a", 0, 0, 0], ["Zn", "2d", "1/3", "2/3", 0.25], ["C", "2f", "2/3", "1/3", 0.25], ["O", "6k", 0.3971, 0.0918, 0.25], ["F", "2c", "1/3", "2/3", 0]], "relaxed_in": "r²SCAN", "before_relaxation": {"source": "a measured one from the Crystallography Open Database", "space_group": "P-6c2", "cell": {"a": 5.018, "c": 8.355}, "sites": [["K", "2a", 0, 0, 0], ["Zn", "2d", "1/3", "2/3", 0.25], ["C", "2f", "2/3", "1/3", 0.25], ["O", "6k", 0.3976, 0.0916, 0.25], ["F", "2c", "1/3", "2/3", 0]]}}, "values": {"formation_energy_eV_per_atom": -2.006, "energy_above_hull_meV_per_atom": 0, "cohesive_energy_eV_per_atom": 4.77, "band_gap_eV": 4.85, "gap_is_direct": true, "least_direct_gap_eV": 4.85, "density_g_per_cm3": 3.36, "volume_Å3_per_atom": 12.96, "magnetic_order": "none", "dimensions_of_bonding": 3, "is_polar": false, "nearest_neighbours_Å": {"C–O": 1.28, "Zn–O": 1.99, "Zn–F": 2.09, "K–O": 2.76}, "neighbours": {"K": "6 O at 2.76 Å and 3 F at 2.89 Å", "Zn": "3 O at 1.99 Å and 2 F at 2.09 Å [ZnO₃F₂ trigonal bipyramid]", "C": "3 O at 1.28 Å", "O": "1 C at 1.28 Å, 1 Zn at 1.99 Å (C–O–Zn 123°) and 2 K at 2.76 Å", "F": "2 Zn at 2.09 Å (180° apart) and 3 K at 2.89 Å"}, "shortest_distances_of_other_pairs_Å": {"K–Zn": 3.57}, "lowest_mixture_of_other_formulas": [{"formula": "ZnCO3", "space_group": "R-3c", "share_of_atoms": 0.51, "formation_energy_eV_per_atom": -1.574, "structure_is_from": "the Materials Project"}, {"formula": "K2CO3", "space_group": "P2_1/c", "share_of_atoms": 0.245, "formation_energy_eV_per_atom": -1.914, "structure_is_from": "the Materials Project"}, {"formula": "K3Zn2F7", "space_group": "I4/mmm", "share_of_atoms": 0.245, "formation_energy_eV_per_atom": -2.859, "structure_is_from": "the Materials Project"}], "energy_above_that_mixture_meV_per_atom": -34}, "measured": ["Measured at an unlisted temperature: a = 5.018 Å and c = 8.355 Å (Yang et al., Chemistry of Materials, 2015; COD 4003212). The relaxed volume is 0.4% smaller. In the measured cell, the relaxed fractional coordinates put every atom within 0.01 Å of its measured place.", "Measured: volume 13.02 Å³/atom (293 K, diffraction)."], "notes_on_the_results": {"notes": ["Through its 3 O and 2 F, Zn shares corners with 2 Zn (Zn–F–Zn 180°) and 3 C. Through its 3 O, C shares corners with 3 Zn. That count leaves out K.", "The formation energy is relative to bcc K, hcp Zn, graphite, O₂ molecules and F₂ molecules.", "The relaxed crystal is itself among the listed phases, and the Materials Project or the COD lists a sample in its space group.", "No moments survive from a start with parallel spins.", "The band gap is direct, at Γ."]}, "run_times": {"relaxation_and_ground_state": ["r²SCAN single point, 2 runs (14 atoms): 13 s (75 k-points, spin-polarised) and 14 s (320 k-points) on 4 vCPUs (AMD EPYC).", "r²SCAN relaxation (14 atoms, 75 k-points, 5 steps): 7 s on 4 vCPUs (AMD EPYC).", "r²SCAN single point with band energies, 2 runs (14 atoms, 75 k-points): 8 s (bands at 3 k-points) and 11 s (bands at 48 k-points) on 4 vCPUs (AMD EPYC).", "Together these used 3.5 vCPU-minutes."]}}